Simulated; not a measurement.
{"formula": "Cs2PaI5Cl", "space_group": "I4mm", "property": "magnetic ground state among collinear orders", "method": {"name": "r²SCAN+rVV10", "program": "dft", "known_error": "On compounds of Ce, Yb and the actinides in our tests, it told rightly whether a magnet has a net moment or is an antiferromagnet in 29 of 41, and gave moments to 30 of 43 that have no magnetic order. Its competing phases and elements may have used any of our builds. Put on one zero, their energies agreed within 0.13 meV per atom in nine of ten, but about one magnetic run in fifty ended in another state."}, "notes": ["The moments are spins alone, and a site's is that within a sphere whose radius is about 0.4 of its atom's shortest bond.", "The values with spin–orbit coupling rest on a further run, with no atom moved and the spins started along c. All the others leave it out.", "Few compounds of Pa have been made, so a missing competing phase is likelier than usual.", "A partly filled 5f shell has several states in r²SCAN, and a calculation can end in one that is up to 0.1 eV per atom above the lowest, with another gap and another ranking of the magnetic orders.", "The moments on protactinium are the spins alone, without the orbital moment, which opposes the spin and is usually as large or larger. The real moments on protactinium, and their order, may be quite different, or they may vanish.", "r²SCAN puts the filled 5f levels of protactinium too high and the empty ones too low, so the real gap may be much wider than r²SCAN's, as it was by 1.5 to 2 eV in our tests of three dioxides.", "With spin–orbit coupling a gap in r²SCAN+rVV10 is usually too narrow, so it needn't be nearer the real one than the gap without."], "caution": "Some of these results are doubtful; see the notes after them.", "values": {"magnetic_order": "antiferromagnetic", "kind_of_order_is_decided_in_this_method": false, "net_moment_μB_per_formula_unit": 0.0, "site_moments_μB": {"Pa": [0.94, -0.94]}, "with_spin_orbit": {"sizes_of_spin_moments_μB": {"Pa": 0.87}}, "without_it_on_the_same_k_points": {"sizes_of_spin_moments_μB": {"Pa": 0.94}}, "list_of_orders": [{"order": "the ground state's order (spins opposed in half of the Pa–Pa pairs at 8.23 Å)", "energy_meV_per_magnetic_atom": -0.5}, {"order": "spins opposed in all of the Pa–Pa pairs at 8.23 Å", "energy_meV_per_magnetic_atom": -0.4}, {"order": "parallel spins", "energy_meV_per_magnetic_atom": 0}, {"order": "no moments", "energy_meV_per_magnetic_atom": 607}]}, "structure": {"cell": {"a": 8.409, "c": 11.375}, "sites": [["Cs", "4b", 0, 0.5, 0], ["Pa", "2a", 0, 0, 0.2431], ["I", "2a", 0, 0, 0.5079], ["I", "8c", 0.255, 0.255, 0.2516], ["Cl", "2a", 0, 0, 0.0143]], "relaxed_in": "r²SCAN+rVV10", "starting_structure": "a calculated one from the Alexandria database"}, "ground_state": {"method": "r²SCAN+rVV10", "program": "dft", "energy_above_hull_meV_per_atom": 10}, "notes_on_the_results": {"notes": ["By their coarse meshes of k-points, the list's energies can be several meV off.", "The magnetic order is undecided, since the lowest states are too close to rank with confidence. One of them has a net moment of 1.0 μB per formula unit, and the values are for another. Spins are opposed in half of the Pa–Pa pairs at 8.23 Å and in all at 8.41 Å. The spins form alternating (110) layers, 5.9 Å apart. With its spins parallel, the net moment is 1.00 μB per formula unit, which counts the spin outside the spheres too. The spins lie 8.2 Å or more apart and hardly couple, so they would be paramagnetic at all but the lowest temperatures.", "This is the lowest state found from four collinear starts. The list's distances and energies, per Pa, are from rougher runs with fewer k-points, on the structure relaxed from parallel spins. With the full k-points, and relaxed only where that promised a gain, this state lies 0.5 meV per Pa below parallel spins. Relaxing this order promised next to no gain, so its structure is the one to which the parallel start relaxed. The gap depends on the order: in r²SCAN+rVV10 and on the same k-points, another state, with a net moment of 1.0 μB per formula unit, has a gap that is 0.07 eV narrower. In the list, the state at +607 is a metal."]}}